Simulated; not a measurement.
{"formula": "TaSi2", "space_group": "P6_222", "property": "Bader charges", "method": {"name": "r²SCAN, with Bader's analysis of the density", "program": "our DFT code", "known_error": "In our tests on over 100 crystals, our DFT code's and VASP's mean charges of an element differed by 0.01 e in the median, and by about 0.3 e at most, in perchlorates, where our DFT code's match a calculation with all the electrons."}, "notes": ["A Bader charge is not an oxidation state: in a salt it's usually smaller, and in an alloy it also counts how the atoms share the space.", "Our own script averages the atoms' charges, and gives any maximum of the density on a bond between two like atoms of a non-metal or metalloid to those atoms.", "Electrons between the atoms, as in an electride, count as an atom's unless the density has a maximum there.", "The values leave out spin–orbit coupling."], "values": {"mean_charges_e": {"Ta": 0.95, "Si": -0.48}, "mean_basin_volumes_Å3": {"Ta": 13.8, "Si": 14.7}}, "structure": {"cell": {"a": 4.78, "c": 6.555}, "sites": [["Ta", "3c", 0.5, 0, 0], ["Si", "6i", 0.1583, 0.3166, 0]], "relaxed_in": "r²SCAN", "starting_structure": "a calculated one from the Materials Project"}, "ground_state": {"method": "r²SCAN", "program": "our DFT code", "energy_above_hull_meV_per_atom": 0, "magnetic_order": "none"}, "run_times": {"this_property": ["Our DFT code, r²SCAN single point with Bader charges (9 atoms, 968 k-points): 19 s on 4 vCPUs (AMD EPYC)."]}}